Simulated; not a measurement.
{"formula": "Ba2NAt", "space_group": "R-3m", "property": "spin–orbit splittings at the band edges", "method": {"name": "r²SCAN with spin–orbit coupling", "program": "dft", "known_error": "In our tests on 11 semiconductors with no atom heavier than tellurium, r²SCAN's split-off energies were typically 5% under the measured ones (in Carrier and Wei, arXiv:cond-mat/0403409), while its gaps are usually too narrow, and its spin splittings have had only one test against measurement (Sakano et al., arXiv:1205.3005)."}, "notes": ["The bands, and so the gap, were made self-consistent with spin–orbit coupling, with no atom moved.", "The crystal has an inversion, which with time reversal keeps every level twofold, so no band's spins are split.", "Coordinates of k are in the reciprocal axes of the conventional cell.", "The remaining notes are on the crystal's structure and ground state.", "Nearly all the compounds of At from which the hull is built are copies of like elements' compounds, so a missing competing phase is likelier than usual.", "Spin–orbit coupling, left out unless a result names it, is strong in At. In our r²SCAN tests it raised four astatides' formation energies by 0.2 eV per At atom, lowered KAtF₄'s by as much, and narrowed the astatides' gaps by up to 0.9 eV.", "The gap in r²SCAN+rVV10 is typically 20 to 30% too narrow, by our tests."], "values": {"r²SCAN_gap_without_the_coupling_eV": 1.36, "r²SCAN_gap_with_the_coupling_eV": 1.35, "valence_top_at": "zone-boundary point k = (0, 0.5, 1)", "conduction_bottom_at": "zone-boundary point k = (0, 0.5, 1)", "valence_spin_splitting_meV": 0, "valence_spin_splitting_coefficient_α_eV_Å": 0, "conduction_spin_splitting_meV": 0, "conduction_spin_splitting_coefficient_α_eV_Å": 0}, "structure": {"cell": {"a": 4.206, "c": 25.312}, "sites": [["Ba", "6c", 0, 0, 0.2767], ["N", "3a", 0, 0, 0], ["At", "3b", 0, 0, 0.5]], "relaxed_in": "r²SCAN+rVV10", "starting_structure": "a guess, made by putting other elements into another crystal's structure, with its cell estimated from like compounds, by learned potentials and a fit to DFT's volumes"}, "ground_state": {"method": "r²SCAN+rVV10", "program": "dft", "energy_above_hull_meV_per_atom": 0, "magnetic_order": "none"}, "notes_on_the_results": {"notes": ["Without the coupling, neither edge is a threefold level that lies clear of the other bands, so no split-off energy is given."]}, "run_times": {"this_property": ["r²SCAN single point, 2 runs (4 atoms): 4 s (100 k-points) and 8 s (392 k-points) on 4 vCPUs (AMD EPYC).", "r²SCAN single point with band energies, 2 runs (4 atoms, 100 k-points): 4 s (bands at 5 k-points) and 9 s (bands at 50 k-points) on 4 vCPUs.", "r²SCAN+SOC single point with band energies (4 atoms, 100 k-points, with a search for the band edges over many further k-points): 32 s on 16 vCPUs (AMD EPYC).", "Together these used 10 vCPU-minutes."]}}